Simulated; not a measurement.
{"subject": "Segregation of Cu in place of Al to the (112)[1-10] symmetric tilt boundary of CuAl2 (θ phase)", "series": ["Guests in place of Al at the (112)[1-10] symmetric tilt boundary of CuAl2 (θ phase), in which the guest changes", "Cu in place of Al at the grain boundaries of CuAl2 (θ phase), in which the boundary changes"], "method": "Plane-wave PAW r²SCAN, at a cutoff of 450 eV, with no spin–orbit coupling, zero-point energy or entropy. The periodic cell has 138 sites and one guest for every 0.83 nm² of the boundary, 9.8 Å from its images. Its size is fixed, and its second boundary, whose atoms are held, is 12.1 Å away. The learned potential PET-MAD proposed forms at the boundary from 124 starts. r²SCAN relaxed 11 of those forms, mostly the likeliest to be lowest. The perfect crystal, in a cell of 96 sites, was searched likewise. A guest beside a vacancy wasn't tried, and a large one may lie lower there. Relaxations ran to 0.015 eV/Å, looser than the program's default, on 6 k-points with a Gaussian smearing of 0.25 eV. Each energy is a single point on 31 k-points, at a smearing of 0.15 eV, with a search for lower electronic states, extrapolated to no smearing. In those the program solves a few k-points and interpolates to the rest, which isn't its default, and the search's trials take a coarser mesh. The other cells' meshes are about as dense. The other methods are such single points on r²SCAN's lowest structures, scaled to their own volume of CuAl2: PBEsol (360 eV, lengths × 1.0011) and RPBE (360 eV, lengths × 1.0199). Neighbours are an element's atoms up to 1.25 times as far as its nearest. A Bader charge is left out where the program warned that the basins are ill-defined. A segregation energy is a form's energy less that of the guest's lowest form in the perfect crystal, so a negative one means that the boundary binds it. Whether the guest would dissolve or precipitate isn't tested.", "known_errors": "In our tests on 6 cases in conducting compounds, twice the area moved the lowest segregation energy by 0.03 eV on average (3% of the mean size, and at most 0.05 eV), and the change in the work of separation by 0.02 eV on average (2% of the mean size, and at most 0.03 eV). Harder searches on other potentials found a form over 0.05 eV lower, in the bulk or at the boundary, in 1 of 20 random cases, and on the faces in 1 of 20. The wider cells were of NiAl, RuAl and TiN, the searches were in those, ZrN and TaN, and neither had a silicide or an antisite.", "lab_check": "Too few measurements could be compared to pass or fail our segregation energies in conducting compounds. Against the only one, a loosely measured free energy in NiAl, r²SCAN bound the guest too strongly, by 438% of the measured size.", "clean_boundary": {"method": "r²SCAN", "crystal": "θ phase", "disorientation_deg": 59.03, "energy_J_m2": 0.232, "excess_volume_A": 0.06, "work_of_separation_J_m2": 2.27, "roomiest_hole_radius_A": 2.33, "roomiest_hole_radius_in_the_bulk_A": 1.85, "repeat_in_coincidence_cells": 2, "found_by": "A search of 14,672 trials on interatomic potentials, ranked by the learned PET-MAD, varied the grains' slide, the boundary's number of atoms and its repeat, at the crystal's composition. r²SCAN relaxed the lowest candidates, and this is the lowest of those that ended soundly, or the simplest that ties with it."}, "in_the_perfect_crystal": [{"form": "in place of Al", "r²SCAN": {"site_without_the_guest": {"neighbours": "4 Cu at a mean 2.56 Å and 11 Al at a mean 3.04 Å", "Voronoi_volume_A3": 15.6}, "guest_to_neighbours_A": {"Cu": [2.57, 2.57, 2.57, 2.57], "Al": [2.62, 2.72, 2.73, 3.05, 3.06, 3.06, 3.06, 3.12, 3.12, 3.21, 3.21]}, "guest_Voronoi_volume_A3": 15.1, "largest_move_of_the_host_A": 0.12, "guest_Bader_charge_e": -0.35}}], "at_the_boundary": [{"form": "in place of Al, 0.7 Å from the plane (the tightest site)", "such_places_per_nm2": 1.21, "r²SCAN": {"site_without_the_guest": {"neighbours": "6 Cu at a mean 2.57 Å and 6 Al at a mean 2.82 Å", "Voronoi_volume_A3": 13.7}, "guest_to_neighbours_A": {"Cu": [2.48, 2.53, 2.57, 2.6, 2.63, 2.74], "Al": [2.49, 2.49, 2.52, 2.73, 2.93, 2.93]}, "guest_Voronoi_volume_A3": 12.8, "largest_move_of_the_host_A": 0.34, "segregation_energy_eV": -0.73}}, {"form": "in place of Al, 0.2 Å from the plane", "such_places_per_nm2": 1.21, "r²SCAN": {"site_without_the_guest": {"neighbours": "3 Cu at a mean 2.46 Å and 9 Al at a mean 2.89 Å", "Voronoi_volume_A3": 14.9}, "guest_to_neighbours_A": {"Cu": [2.49, 2.49, 2.57], "Al": [2.49, 2.5, 2.61, 2.75, 2.77, 2.85, 2.88, 3.09, 3.1]}, "guest_Voronoi_volume_A3": 13.6, "largest_move_of_the_host_A": 0.31, "segregation_energy_eV": -0.68}}, {"form": "in place of Al, 0.2 Å from the plane", "such_places_per_nm2": 1.21, "r²SCAN": {"site_without_the_guest": {"neighbours": "3 Cu at a mean 2.48 Å and 9 Al at a mean 2.89 Å", "Voronoi_volume_A3": 14.9}, "guest_to_neighbours_A": {"Cu": [2.5, 2.52, 2.58], "Al": [2.56, 2.62, 2.63, 2.66, 2.71, 2.71, 2.86, 2.98]}, "guest_Voronoi_volume_A3": 13.8, "largest_move_of_the_host_A": 0.29, "guest_Bader_charge_e": -0.94, "segregation_energy_eV": -0.68}}, {"form": "in place of Al, 0.7 Å from the plane", "such_places_per_nm2": 1.21, "r²SCAN": {"site_without_the_guest": {"neighbours": "5 Cu at a mean 2.55 Å and 6 Al at a mean 2.80 Å", "Voronoi_volume_A3": 14.5}, "guest_to_neighbours_A": {"Al": [2.49, 2.52, 2.57, 2.69, 2.74, 2.91], "Cu": [2.51, 2.54, 2.65, 2.65, 2.65]}, "guest_Voronoi_volume_A3": 13.7, "largest_move_of_the_host_A": 0.24, "segregation_energy_eV": -0.64}}, {"form": "in place of Al, 0.2 Å from the plane", "such_places_per_nm2": 1.21, "r²SCAN": {"site_without_the_guest": {"neighbours": "5 Cu at a mean 2.62 Å and 6 Al at a mean 2.83 Å", "Voronoi_volume_A3": 15.3}, "guest_to_neighbours_A": {"Al": [2.44, 2.49, 2.57, 2.78, 2.84, 3.0], "Cu": [2.46, 2.55, 2.61, 2.7, 2.82]}, "guest_Voronoi_volume_A3": 14.0, "largest_move_of_the_host_A": 0.26, "segregation_energy_eV": -0.59}}, {"form": "in place of Al, 0.9 Å from the plane", "such_places_per_nm2": 1.21, "r²SCAN": {"site_without_the_guest": {"neighbours": "5 Cu at a mean 2.78 Å and 11 Al at a mean 3.05 Å", "Voronoi_volume_A3": 16.0}, "guest_to_neighbours_A": {"Cu": [2.58, 2.66, 2.74, 2.8, 3.06], "Al": [2.59, 2.65, 2.71, 2.77, 2.81, 2.87, 3.09, 3.18]}, "guest_Voronoi_volume_A3": 15.1, "largest_move_of_the_host_A": 0.23, "guest_Bader_charge_e": -0.39, "segregation_energy_eV": -0.5}}, {"form": "in place of Al, 1.0 Å from the plane (the roomiest site)", "such_places_per_nm2": 1.21, "r²SCAN": {"site_without_the_guest": {"neighbours": "3 Cu at a mean 2.65 Å and 9 Al at a mean 3.03 Å", "Voronoi_volume_A3": 17.6}, "guest_to_neighbours_A": {"Al": [2.57, 2.62, 2.65, 2.76, 2.82, 2.91, 3.12], "Cu": [2.58, 2.64, 2.65]}, "guest_Voronoi_volume_A3": 16.4, "largest_move_of_the_host_A": 0.24, "segregation_energy_eV": -0.26}}], "lowest_form": {"segregation_energy_eV": {"r²SCAN": -0.73, "PBEsol": -0.75, "RPBE": -0.66}, "agreement": "The methods agree on the sign. In r²SCAN, PBEsol and RPBE the boundary binds the guest. They span 0.09 eV, or 12% of the largest."}, "cohesion": {"method": "The cell is parted at the weakest cut that was found for the clean boundary (others may be as weak) by 13 Å of vacuum, with a dipole correction, and relaxed. The change in the work of separation is the guest's energy on the faces less that in its lowest form at the boundary (Rice and Wang's measure), so a positive one strengthens it and a negative one embrittles it. This is ideal brittle parting, with no plasticity, and it matters only as far as the guest gathers there. r²SCAN relaxed 4 of the potential's forms on the faces.", "lab_check": "Too few measurements could be compared to pass or fail our changes to cohesion in conducting compounds. r²SCAN had the right sign for 0 of 2 guests that mechanical tests find to strengthen NiAl's boundaries, or for 2 of 2 with the guest left where the cut finds it. No other compound was checked.", "doubts": ["Some of these results are doubtful; see the notes after them."], "with_the_guest_in_its_lowest_form_on_or_just_under_either_face": {"form": "in place of Al, 2.5 Å beneath the outermost plane of a face", "r²SCAN": {"site_without_the_guest": {"neighbours": "4 Cu at a mean 2.51 Å and 7 Al at a mean 2.74 Å", "Voronoi_volume_A3": 13.7}, "guest_off_that_site_A": 0.45, "guest_to_neighbours_A": {"Al": [2.34, 2.44, 2.47, 2.55, 2.59, 2.69, 2.78], "Cu": [2.45, 2.45, 2.72]}, "guest_Voronoi_volume_A3": 12.4, "largest_move_of_the_host_A": 0.7, "change_in_work_function_eV": 0.04, "segregation_energy_eV": -0.87}, "change_in_work_of_separation_eV_per_guest": {"r²SCAN": -0.13, "PBEsol": -0.11, "RPBE": -0.11}, "at_this_coverage": {"r²SCAN": {"J_m2": -0.03, "percent_of_the_clean_work": -1.1}}, "agreement": "The methods agree on the sign. In r²SCAN, PBEsol and RPBE it lowers the work of separation of the boundary. They span 0.02 eV, or 15% of the largest."}, "with_the_guest_left_where_that_cut_finds_it": {"form": "in place of Al, 1.5 Å beneath the outermost plane of a face, though open to the vacuum", "r²SCAN": {"site_without_the_guest": {"neighbours": "4 Cu at a mean 2.58 Å and 4 Al at a mean 2.73 Å"}, "guest_off_that_site_A": 0.41, "guest_to_neighbours_A": {"Al": [2.41, 2.43, 2.48, 2.6], "Cu": [2.41, 2.52, 2.53, 2.69]}, "largest_move_of_the_host_A": 0.32, "guest_Bader_charge_e": -1.02, "change_in_work_function_eV": 0.08, "segregation_energy_eV": -0.24}, "change_in_work_of_separation_eV_per_guest": {"r²SCAN": 0.5, "PBEsol": 0.41, "RPBE": 0.36}, "at_this_coverage": {"r²SCAN": {"J_m2": 0.1, "percent_of_the_clean_work": 4.3}}, "agreement": "The methods agree on the sign. In r²SCAN, PBEsol and RPBE it raises the work of this parting, which isn't the easiest. They span 0.14 eV, or 28% of the largest."}, "notes_on_the_results": {"doubts": ["Relaxed again without the guest, the host of the lowest form on the faces ends in another form, 0.10 eV below the clean parted cell in r²SCAN. The guest's energies there count from that host. If it takes that form only once the guest has gone, they're too high by as much.", "Relaxed again without the guest, the host of the form that the cut leaves ends in another form, 0.23 eV below the clean parted cell in r²SCAN. The guest's energies there count from that host. If it takes that form only once the guest has gone, they're too high by as much.", "So its faces are metastable, and the value of a guest that disturbs them is unsure by up to about 0.7 eV."]}}, "structure": {"about": "The lowest form at the boundary, relaxed in r²SCAN, in Å, from the guest outwards. The boundary is normal to z.", "cell": [[8.487, 4.875, 0.0], [0.0, 9.75, 0.0], [0.0, 0.0, 24.134]], "atoms": "Cu 0.00 0.00 0.00; Cu -2.24 -0.51 0.94; Al 1.41 -1.46 -1.44; Al -1.43 -1.64 -1.22; Al 2.05 -0.18 1.45; Cu -0.07 0.95 2.34; Cu 2.12 0.92 -1.14; Cu -2.13 0.82 -1.23; Cu 0.61 2.51 0.53; Al 0.04 0.80 -2.61; Cu 1.03 -2.42 0.75; Al -2.01 1.90 0.94; Al -0.61 -1.46 2.46; Al -1.37 3.24 -1.35; Al 3.19 2.34 0.53; Al -2.21 -3.21 1.02; Al 1.48 3.43 -1.51; Al 2.05 2.21 3.09; Al 0.05 -1.51 -4.06; Al 3.45 -2.57 0.48; Al -0.70 3.49 2.52; Al -2.85 -0.38 -3.35; Al -2.14 0.85 3.78; Cu -2.08 2.02 -3.37; Al 2.95 -0.32 -3.39; Cu 2.17 2.05 -3.39; Al 2.10 -2.61 3.09; Cu -0.06 -3.91 2.37; Al 0.73 -0.26 4.52; Al -0.06 -4.67 0.05; Al -3.66 -1.51 2.55; Cu -2.08 -4.09 -1.24; Cu -4.14 0.91 2.25; Cu -2.07 -2.82 -3.34; Cu 4.19 0.91 2.26; Cu 2.16 -2.79 -3.39; Al 0.05 -4.07 -2.72; Cu -0.05 2.15 4.51; Al -4.21 2.24 -2.05; Al 0.04 3.31 -4.04; Cu -0.04 -2.73 4.53; Al 2.15 4.67 1.62; Al -4.22 -2.75 -2.01; Al 3.41 -0.30 4.45; Al -1.31 0.79 -5.45; Al 1.40 0.82 -5.48; Al -2.18 -1.46 5.17; Al -2.17 -3.97 3.78; Cu -2.08 -1.65 -5.44; Cu 2.17 -1.61 -5.50; Al 4.22 4.57 -0.59; Cu 2.10 5.83 -1.13; Al 2.97 4.57 -3.42; Cu 4.17 2.09 4.50; Al 0.76 4.62 4.52; Al -2.17 3.42 5.16; Al -4.15 -5.07 -0.35; Al 2.06 2.06 5.93; Cu -2.08 3.24 -5.44; Al -4.21 1.99 -4.83; Al -0.81 0.91 6.60; Cu 2.16 3.26 -5.48; Cu -0.05 -1.54 6.61; Al -2.86 -5.24 -3.37; Al 2.08 -2.81 5.91; Al -1.31 -4.07 -5.44; Al 1.40 -4.04 -5.48; Al -4.21 -2.89 -4.81; Al 0.04 -1.73 -6.89; Al 3.42 4.61 4.48; Cu -0.05 3.35 6.61; Al -4.20 -0.36 -6.12; Al -3.53 0.88 6.56; Al 2.08 -0.29 7.22; Al 0.04 3.15 -6.88; Al -3.46 -6.27 2.49; Al -0.82 -3.97 6.60; Cu -2.08 -0.46 -7.54; Cu 2.14 -0.42 -7.61; Cu 4.19 -1.56 6.55; Al -2.87 1.95 -7.53; Al 0.01 0.83 -8.26; Al 2.94 1.97 -7.56; Al -2.17 -1.62 8.01; Al -3.53 -4.01 6.57; Cu 4.19 3.31 6.57; Al -2.88 -2.92 -7.52; Al 2.94 -2.88 -7.58; Cu -0.05 -0.32 8.69; Al 2.08 4.59 7.23; Al -2.18 3.26 7.99; Al 0.72 2.10 8.70; Cu 2.18 4.47 -7.55; Al -4.21 -5.23 -6.13; Al 0.73 -2.79 8.69; Al 0.04 -4.08 -8.28; Cu 4.21 7.00 4.44; Cu -2.08 -5.32 -7.52; Al 3.38 2.02 8.63; Cu 4.18 -0.36 8.65; Al -2.18 0.92 9.32; Al 3.40 -2.85 8.63; Al -1.37 -1.81 -9.51; Cu -0.05 4.54 8.71; Al 1.38 -1.79 -9.56; Al -4.18 -0.58 -8.96; Cu -2.07 0.72 -9.71; Cu 2.02 0.78 -9.81; Al -1.47 3.15 -9.53; Al 1.52 3.19 -9.51; Al 2.08 -0.52 10.02; Al -2.18 -3.97 9.33; Cu 4.18 4.52 8.65; Cu -2.07 -4.15 -9.71; Al -0.76 -1.54 10.72; Cu -0.03 0.89 10.83; Al -0.05 -0.25 -11.12; Al 2.09 4.46 10.04; Al -4.22 -5.35 -8.94; Al -3.58 -1.72 10.55; Al -0.70 3.38 10.81; Cu 0.09 2.19 -11.15; Al 4.20 1.89 -10.49; Cu 2.13 5.63 -9.79; Cu -0.03 -3.95 10.83; Cu -4.23 0.79 10.88; Cu -2.82 -0.94 -11.42; Al 2.13 2.01 11.46; Al 2.95 -0.61 -11.58; Al 0.07 4.89 -11.06; Al 2.04 -2.97 11.73; Al -2.17 1.51 -12.03; Cu -4.23 -4.12 10.93; Al -2.07 -3.42 -12.04; Al 3.15 4.27 -11.56; Al -3.55 -6.56 10.56; Cu -3.10 -5.72 -11.33; Al 4.22 6.84 -10.30"}, "run_times": ["relaxations with the learned potential PET-MAD, which propose the guest's sites, 3 runs (96 to 138 atoms): 45 to 356 s each on 16 vCPUs (AMD EPYC).", "r²SCAN relaxation, 25 runs (96 to 138 atoms): 84 to 552 s each on 8 vCPUs (AMD EPYC).", "r²SCAN single point, with a search for lower electronic states, in the DFT code, 2 runs (96 atoms): 331 to 375 s each on 8 vCPUs (AMD EPYC).", "PBEsol stresses of the perfect crystal, for its lattice, in the DFT code (6 atoms): 51 s on 16 vCPUs (AMD EPYC).", "PBEsol single point, with a search for lower electronic states, in the DFT code, 2 runs (96 atoms): 153 to 158 s each on 8 vCPUs (AMD EPYC).", "RPBE stresses of the perfect crystal, for its lattice, in the DFT code (6 atoms): 49 s on 16 vCPUs (AMD EPYC).", "RPBE single point, with a search for lower electronic states, in the DFT code, 2 runs (96 atoms): 137 to 138 s each on 8 vCPUs (AMD EPYC).", "r²SCAN single point, with a search for lower electronic states, in the DFT code, 3 runs (138 atoms): 32 to 55 s each on one H100.", "r²SCAN single point, with a search for lower electronic states, in the DFT code, 11 runs (138 atoms): 25 to 53 s each on one H200.", "PBEsol single point, with a search for lower electronic states, in the DFT code, 2 runs (138 atoms): 16 to 17 s each on one H100.", "RPBE single point, with a search for lower electronic states, in the DFT code, 4 runs (138 atoms): 16 to 24 s each on one H200.", "PBEsol single point, with a search for lower electronic states, in the DFT code, 5 runs (138 atoms): 17 to 28 s each on one H200.", "RPBE single point, with a search for lower electronic states, in the DFT code, 3 runs (138 atoms): 21 to 23 s each on one H100."]}